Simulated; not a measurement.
{"formula": "Ti5W", "space_group": "P-62m", "property": "orbital make-up of the electronic states", "method": {"name": "r²SCAN, with Löwdin's projections of the states", "program": "our DFT code", "known_error": "In our tests on 61 crystals, our DFT code and VASP agreed within 0.05 eV on a centre and 1 point on a share nine times in ten, but another choice of orbitals often changes a share by 10 to 60% of itself, and typically moves a centre by 0.1 eV, or by 0.3 for an early metal's d and 0.7 for a metal's p."}, "notes": ["Our DFT code projects the states on free atoms' orbitals, made orthogonal by Löwdin's method, and our own script averages over energy, so counts and shares are approximate.", "A shell's centre is the mean energy of the middle 80% of its filled states, over all its element's atoms, and its marks are the means around their 10% and 90% points. Its count includes its share of the bonds, so a formally empty shell has one too.", "Energies are from the Fermi level, and states are counted down to −17 eV. A shell may have gaps between its marks, so its centre is a mean and needn't be a level. Weight in a distant band can pull a mark far out, and the centre too.", "Densities of states are of both spins, and are converged to about 5%, except beside narrow peaks and in dips. Those at the Fermi level are averaged over about 0.1 eV, so beside a steep edge they take in its tail.", "The rest of the states lies in shells that aren't named, such as most elements' outer s, or in no orbital, as between the atoms. Most metals' empty p shells aren't projected on, so their neighbours' counts and shares take in part of that weight.", "These states are calculated without spin–orbit coupling, which would split W 5d."], "caution": "The crystal's structure or ground state is in some doubt; see the notes after the results.", "values": {"filled_shells": {"Ti 3d": {"electrons_per_atom": 2.9, "centre_eV": -1.57, "lower_mark_eV": -3.1, "upper_mark_eV": -0.3}, "W 5d": {"electrons_per_atom": 5.2, "centre_eV": -2.11, "lower_mark_eV": -3.3, "upper_mark_eV": -0.7}}, "states_at_the_fermi_level_per_eV_per_atom": 1.37, "mean_states_per_eV_per_atom_in_ranges_from_the_fermi_level": {"−1.5 to 0 eV": 1.13, "−0.3 to 0 eV": 1.14, "0 to 0.3 eV": 1.5, "0 to 1.5 eV": 1.73}, "shares_at_the_fermi_level_percent": {"Ti 3d": 79, "W 5d": 11, "the rest": 9}, "states_at_the_fermi_level_per_eV_per_atom_of_its_element": {"Ti 3d": 1.3, "W 5d": 0.92}}, "structure": {"cell": {"a": 5.005, "c": 4.694}, "sites": [["Ti", "2c", "1/3", "2/3", 0], ["Ti", "3g", 0.3194, 0, 0.5], ["W", "1a", 0, 0, 0]], "relaxed_in": "r²SCAN", "starting_structure": "a calculated one from the Open Quantum Materials Database"}, "ground_state": {"method": "r²SCAN", "program": "our DFT code", "energy_above_hull_meV_per_atom": 148, "magnetic_order": "ferromagnetic"}, "notes_on_the_results": {"notes": ["Within 1.5 eV of the Fermi level the density of states, per eV and atom and averaged over about 0.1 eV, is highest (2.07) at +0.80 eV. Within 1.5 eV of the Fermi level it is lowest (0.70) at −0.45 eV.", "The remaining notes are on the crystal's structure and ground state.", "Another structure of this formula, one from Alexandria in space group Cmmm, lies 73 meV per atom below the crystal.", "DFT often gives a metal weak moments that the real one lacks, so this one's may not be real."]}, "run_times": {"this_property": ["Our DFT code, r²SCAN single point with density of states (6 atoms, 8×8×8 k-mesh, 3,150-point k-mesh for the density of states, spin-polarised): 57 s on 16 vCPUs (Intel Xeon)."]}}